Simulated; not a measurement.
{"formula": "Li3As", "space_group": "P6_3/mmc", "property": "phonon spectrum", "method": {"name": "harmonic phonons by finite displacements in r²SCAN", "program": "The DFT code for the forces and phonopy 4.13 for the interpolation, with our own scripts for the force constants and sums", "known_error": "In our tests of r²SCAN on insulators without moments, the highest optical frequency at Γ, without any longitudinal shift, was typically 1.3% from the measured one (91 crystals) and the entropy at 298 K 1.2% (62), with nine in ten within about 6 and 4%, but one soft polar mode was 30% too low."}, "notes": ["The force constants are from frozen waves at 12 distinct wavevectors, on a superlattice that is at least 17 Å across.", "The LO–TO splitting is from Born charges and ε∞ found by perturbation theory with r²SCAN.", "The sums over the modes are given whether or not the crystal survives to each temperature, and leave out anharmonicity and thermal expansion.", "An instability between the calculated wavevectors could be missed, as could a weak one to a uniform strain.", "The Debye temperature is that of a Debye spectrum with the same mean frequency, and can lie far from the usual one, which rests on the sound waves.", "The dispersion's lines are in the reciprocal axes of the conventional cell, and run from Γ up to the wave that doubles the primitive cell. A point with * is interpolated, which is least sure for the lowest branches, and can make a real mode imaginary. At ζ = 0 the longitudinal modes have their shift for that direction."], "caution": "The crystal's structure or ground state is in some doubt; see the notes after the results.", "structure": {"cell": {"a": 4.353, "c": 7.772}, "sites": [["Li", "2b", 0, 0, 0.25], ["Li", "4f", "1/3", "2/3", 0.5848], ["As", "2c", "1/3", "2/3", 0.25]], "relaxed_in": "r²SCAN", "starting_structure": "a measured one from the Crystallography Open Database"}, "values": {"has_imaginary_modes": false, "highest_frequency_cm-1": 499, "optical_frequencies_at_gamma_cm-1": [84, 84, 145, 193, 215, 215, 218, 240, 240, 304, 304, 305, 307, 307, 333, 437, 437, 439, 441, 441, 471], "frequencies_at_zone_boundary_cm-1": {"A": [59, 59, 59, 59, 114, 114, 215, 215, 227, 227, 227, 227, 305, 305, 305, 305, 334, 334, 440, 440, 440, 440, 464, 464], "M": [86, 97, 106, 113, 137, 142, 162, 163, 190, 199, 261, 265, 295, 299, 301, 328, 335, 362, 382, 436, 437, 444, 466, 499], "L": [109, 109, 114, 114, 133, 133, 163, 163, 195, 195, 241, 241, 305, 305, 310, 310, 354, 354, 410, 410, 441, 441, 489, 489]}, "dispersion_cm-1": {"(ζ, 0, 0)": {"ζ = 0": [0, 0, 0, 84, 84, 145, 193, 215, 215, 218, 240, 304, 304, 304, 305, 307, 307, 333, 437, 439, 441, 441, 453, 471], "ζ = 1/8*": [32, 41, 66, 89, 103, 143, 176, 191, 212, 234, 251, 285, 291, 301, 310, 314, 323, 332, 429, 437, 441, 442, 458, 471], "ζ = 1/4": [59, 76, 98, 120, 135, 135, 142, 178, 206, 218, 263, 270, 294, 299, 307, 318, 331, 340, 406, 437, 441, 441, 464, 480], "ζ = 3/8*": [78, 102, 104, 110, 134, 152, 157, 158, 199, 201, 263, 264, 297, 299, 301, 325, 333, 355, 388, 436, 438, 443, 466, 493], "ζ = 1/2": [86, 97, 106, 113, 137, 142, 162, 163, 190, 199, 261, 265, 295, 299, 301, 328, 335, 362, 382, 436, 437, 444, 466, 499]}, "(ζ, ζ, 0)": {"ζ = 0": [0, 0, 0, 84, 84, 145, 193, 215, 215, 218, 240, 304, 304, 304, 305, 307, 307, 333, 437, 439, 441, 441, 453, 471], "ζ = 1/6*": [67, 92, 114, 130, 135, 136, 141, 145, 219, 233, 256, 258, 277, 289, 318, 331, 335, 342, 408, 412, 442, 458, 464, 478], "ζ = 1/4": [85, 89, 123, 123, 133, 146, 151, 155, 207, 245, 245, 249, 269, 273, 320, 331, 335, 371, 391, 398, 442, 454, 476, 485], "ζ = 1/3*": [51, 105, 105, 139, 139, 152, 156, 160, 203, 244, 244, 252, 252, 269, 323, 332, 332, 382, 389, 389, 445, 445, 484, 484], "ζ = 1/2": [86, 97, 106, 113, 137, 142, 162, 163, 190, 199, 261, 265, 295, 299, 301, 328, 335, 362, 382, 436, 437, 444, 466, 499]}, "(0, 0, ζ)": {"ζ = 0": [0, 0, 0, 84, 84, 145, 207, 215, 215, 218, 240, 240, 304, 304, 307, 307, 333, 369, 437, 437, 439, 441, 441, 471], "ζ = 1/8*": [16, 16, 33, 83, 83, 144, 208, 216, 216, 218, 239, 239, 304, 304, 307, 307, 332, 365, 437, 437, 441, 441, 442, 471], "ζ = 1/4": [32, 32, 64, 78, 78, 139, 210, 217, 219, 219, 236, 236, 304, 304, 306, 306, 330, 354, 438, 438, 441, 441, 450, 470], "ζ = 3/8*": [46, 46, 70, 70, 92, 130, 212, 216, 223, 223, 232, 232, 304, 304, 305, 305, 330, 343, 439, 439, 441, 441, 458, 468], "ζ = 1/2": [59, 59, 59, 59, 114, 114, 215, 215, 227, 227, 227, 227, 305, 305, 305, 305, 334, 334, 440, 440, 440, 440, 464, 464]}}, "density_of_states": {"bin_width_cm-1": 25, "percent_of_modes": [0, 0, 2, 5, 9, 9, 6, 2, 6, 5, 7, 6, 6, 7, 4, 3, 4, 8, 6, 4]}, "mean_frequency_cm-1": 270, "mean_frequency_by_element_cm-1": {"Li": 316, "As": 134}, "debye_temperature_of_the_mean_frequency_K": 518, "widest_gap_cm-1": 0, "zero_point_energy_meV_per_atom": 50.3, "vibrational_free_energy_meV_per_atom": {"50 K": 50, "100 K": 48, "200 K": 37, "298 K": 16, "600 K": -85, "1000 K": -278}, "vibrational_entropy_J_per_K_mol_atoms": {"50 K": 1.5, "100 K": 6.0, "200 K": 15.8, "298 K": 23.7, "600 K": 39.7, "1000 K": 52.1}, "isochoric_heat_capacity_J_per_K_mol_atoms": {"50 K": 3.7, "100 K": 10.0, "200 K": 18.0, "298 K": 21.3, "600 K": 23.9, "1000 K": 24.6}, "isochoric_specific_heat_at_298_K_J_per_g_K": 0.888, "mean_on_site_force_constant_N_per_m": {"Li": 46, "As": 95}, "rms_displacement_along_one_axis_at_298_K_Å": {"Li": 0.148, "As": 0.092}, "rms_displacement_along_one_axis_at_0_K_Å": {"Li": 0.096, "As": 0.044}, "rms_displacement_by_axis_at_298_K_Å": {"Li": {"c": 0.157, "perpendicular to c": 0.143}, "As": {"c": 0.097, "perpendicular to c": 0.09}}}, "ground_state": {"method": "r²SCAN", "program": "dft", "energy_above_hull_meV_per_atom": 0, "magnetic_order": "none"}, "notes_on_the_results": {"notes": ["The optical frequencies at Γ are without the shift of the longitudinal modes, which takes none above the highest.", "The zone's boundary is listed only where a wave doubles the cell. The softest mode there has 84% of its kinetic energy on As and 16% on Li, and moves the atoms mostly perpendicular to c.", "The spectrum has no gap wider than 6 cm⁻¹.", "The remaining notes are on the crystal's structure and ground state.", "Learned potentials relaxed some other structures of this formula and put them higher, and DFT didn't calculate them, so one may still be lower.", "At its size, the gap in r²SCAN is typically 20 to 40% too narrow, by our tests, and can be under half the real one."]}, "run_times": {"this_property": ["r²SCAN single point, 7 runs (8 atoms, 192 k-points): 11 to 26 s each on 4 vCPUs (AMD EPYC), summing to 2.0 min.", "r²SCAN single point, 46 runs: from 9 s (16 atoms, 96 k-points) to 22 s (32 atoms, 48 k-points) on 16 vCPUs (AMD EPYC), summing to 12 min.", "r²SCAN DFPT permittivity and Born charges with their ground state (8 atoms, 144 k-points, further k-points of its own for the field's response): 20 s on 4 vCPUs (AMD EPYC).", "phonopy, phonon spectrum and thermal properties from given force constants (8 atoms): 3 s on 4 vCPUs (AMD EPYC).", "phonopy, phonon density of states from given force constants (8 atoms): 2 s on 4 vCPUs (AMD EPYC).", "phonopy, phonon dispersion from given force constants (8 atoms): 2 s on 4 vCPUs (AMD EPYC).", "Together these used 3.3 vCPU-hours."]}}